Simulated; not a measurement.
{"material": "amorphous SiO₂/largely crystalline HfO₂ with an oxide layer of 50% Ge and 50% Ho", "family": "dipole layers between amorphous silica and largely crystalline hafnia", "design": {"dopant": "Ho", "codopant": "Ge", "share": 50}, "added_cations_1e14_per_cm2": {"Ge": 3.63, "Ho": 3.63}, "method": "Learned potentials made this structure. NEP89 quenched the two films, and PET-MAD relaxed them, and then, with every mass set to 25 u, melted the middle of the stack at 5000 K, held it at 3200 K for 4.5 ps, cooled it to 1400 K in 9 ps and then to 100 K, and relaxed it. r²SCAN in our DFT code at 500 eV (PAW, Γ point, dipole correction) then relaxed it for up to 12 steps, towards 0.12 eV/Å. Atoms tagged 0 stayed where the potentials put them, and those tagged 2 moved as one body. The undoped stacks' and crystalline oxides' values were calculated beforehand in our DFT code, with the same PAW files. A threshold shift is the vacuum step of a blank, which is the same stack with a layer of HfO₂, less this stack's. The learned potential is poor for open 4f shells, so it melted Y in place of Ho, and only the DFT relaxation tells the two apart. There Ho is trivalent, with its 4f electrons held in the core, so their levels are left out of the gap.", "check_against_measurements": "This method missed its check: for six elements, differences between mean shifts were 0.32 V off, where 0.25 was allowed and predicting no change gives 0.44. That supports a large change's direction, and not its size. The other quantities are unchecked. No measured shift was compared for Ge. No measured shift was compared for Ho.", "limits": "There is no silicon channel, gate metal or fixed charge, and the layer was put at the interface by hand. The potentials have no explicit long-range electrostatics. PET-MAD's energies favour large dipoles more than r²SCAN's do, so it probably exaggerates differences between layers. The slab's free faces can set its gap. The melt's height is fixed by an assumed volume for each oxide, which the added thickness mostly repeats.", "note": "This is one small glass. Its step scatters from glass to glass by 0.6 to 1.2 V, depending on the layer, so only the mean of many is a prediction. A state's shares are as our DFT code divides it among the atoms, and another division would give other shares.", "caution": "Some of these results are doubtful; see the notes after them.", "zero_of_the_shifts": "The blank only adds HfO₂ to HfO₂, which should shift nothing, yet its vacuum step lies 0.26 ± 0.05 V from that of the stack with no layer, for an unknown cause. So the zero of these shifts is unsure by about that much, and those from the blank were mostly more negative than the measured ones. This layer's mean shift is negative from the blank and positive from the stack with no layer, so the calculation doesn't show which way it moves a threshold.", "threshold_shift_of_all_cells_V": {"mean": -0.225, "standard_error": 0.069, "cells": 126, "mean_from_the_stack_with_no_layer": 0.033}, "r2SCAN": {"vacuum_step_hafnia_less_silica_eV": -1.169, "slab_gap_eV": 4.128, "highest_filled_state_shares": {"O": 0.96, "Si": 0.01, "Hf": 0.02, "Ho": 0.01, "Ge": 0.01}, "lowest_empty_state_shares": {"O": 0.4, "Si": 0.0, "Hf": 0.6, "Ho": 0.0, "Ge": 0.0}, "threshold_shift_V": -0.2, "largest_force_left_eV_per_angstrom": 0.116, "dopants": {"Ge": {"effective_coordination_number": 4.17, "oxygen_bond_angstrom": 1.767, "share_of_its_oxygens_on_Si": 0.19, "share_of_its_oxygens_on_Hf": 0.69}, "Ho": {"effective_coordination_number": 5.28, "oxygen_bond_angstrom": 2.263, "share_of_its_oxygens_on_Si": 0.33, "share_of_its_oxygens_on_Hf": 0.62}}, "Si_O_Si_bridges": 42, "oxygens_on_one_Si": 12, "O_O_bonds": 0}, "structure_from_the_learned_potentials": {"cell_angstrom": [10.5, 10.5, 29.0], "elements": "O O Si O O O O Si Si O O Si O O O Si O O Si Si Si O O Si O O O Si O O Si Si O O O O O Si Si O O O Si Si O O Si O O Si O O O O O O O O O Si O Si Si O O O O Si Si O O Si Hf O O O Hf Hf O O O Hf O Hf O Hf Hf O O Hf Hf O O O O Hf O O O O Hf Hf O Hf Hf O O O O O O O O O Hf Hf Hf Hf O O O O O Hf O O Hf O O O O Hf O O O Hf Hf O O O Hf O O O O O Ho Ge Ge O O O O Ho O Ge O O O O O Ge O Ho O Ho", "tags": "1000101110101100011011011111001100111011010100010001010111100101000010001122121211112122222221222112121221121122111212221221111111121222112212211111111111111111111111", "positions_angstrom": [[1.844, 9.501, 12.46], [0.514, 7.755, 7.98], [7.578, 5.099, 6.018], [5.448, 2.96, 7.373], [10.207, 0.558, 11.884], [6.96, 9.418, 5.801], [1.131, 8.748, 17.575], [9.204, 4.504, 12.508], [3.187, 0.208, 9.545], [1.35, 4.02, 5.434], [8.319, 9.183, 13.778], [0.034, 3.964, 6.418], [10.46, 5.502, 12.529], [6.04, 8.688, 12.219], [3.249, 5.728, 5.664], [6.077, 6.374, 8.272], [7.47, 6.648, 5.445], [8.388, 7.591, 11.608], [1.382, 0.506, 12.026], [3.808, 7.034, 6.428], [9.005, 1.707, 11.842], [9.818, 3.086, 12.085], [5.039, 7.69, 5.6], [1.577, 5.291, 12.654], [4.038, 6.462, 10.889], [7.21, 10.024, 10.352], [8.183, 1.793, 10.412], [7.453, 8.081, 12.864], [6.71, 7.757, 7.705], [0.316, 5.029, 7.61], [7.894, 0.625, 9.305], [5.829, 10.071, 11.23], [4.504, 6.445, 7.802], [2.979, 3.756, 7.505], [1.958, 4.369, 13.923], [4.42, 9.866, 10.348], [8.531, 4.594, 13.989], [4.164, 3.02, 8.33], [8.271, 6.346, 10.469], [7.844, 9.271, 16.587], [4.05, 3.232, 5.182], [9.662, 6.312, 9.592], [5.555, 2.891, 5.766], [8.192, 5.956, 14.849], [9.461, 0.794, 8.612], [3.743, 1.508, 8.738], [9.966, 0.881, 7.083], [8.896, 0.868, 15.36], [0.534, 10.145, 6.77], [2.902, 4.169, 5.914], [2.411, 9.718, 8.51], [6.786, 6.408, 9.767], [6.595, 4.036, 5.254], [7.88, 1.711, 12.988], [0.008, 2.388, 6.806], [5.539, 0.738, 12.257], [7.201, 6.85, 13.883], [2.276, 4.556, 11.39], [1.998, 5.975, 9.291], [0.559, 6.25, 8.621], [9.084, 4.483, 5.853], [7.995, 10.085, 15.207], [1.488, 8.949, 7.424], [4.173, 4.094, 9.592], [8.576, 0.774, 6.273], [6.12, 1.372, 5.591], [6.996, 5.216, 7.554], [7.029, 0.372, 6.527], [3.184, 5.28, 10.232], [2.605, 8.134, 6.538], [6.599, 0.377, 8.152], [6.583, 7.89, 6.081], [1.316, 10.114, 19.1], [1.331, 6.787, 19.002], [6.398, 5.442, 23.81], [1.48, 0.194, 22.004], [4.894, 4.122, 19.781], [2.59, 8.94, 22.286], [1.893, 0.41, 17.223], [9.256, 3.692, 21.806], [4.395, 2.676, 13.881], [0.33, 6.962, 16.814], [0.982, 5.172, 16.813], [1.689, 4.71, 18.583], [3.956, 1.944, 23.775], [5.848, 9.762, 17.084], [0.004, 0.19, 23.392], [4.01, 0.194, 21.81], [9.205, 1.943, 23.766], [2.593, 1.943, 22.295], [7.84, 5.441, 22.283], [9.203, 5.446, 23.762], [6.4, 8.936, 23.811], [2.842, 1.109, 19.582], [1.147, 1.942, 23.818], [5.255, 0.188, 23.395], [4.007, 3.69, 21.811], [0.768, 10.167, 14.998], [2.254, 2.395, 15.705], [6.726, 3.689, 22.004], [3.598, 7.252, 19.42], [5.254, 7.188, 23.389], [5.039, 8.813, 18.939], [5.254, 3.689, 23.396], [7.842, 1.94, 22.288], [5.333, 6.111, 19.588], [3.006, 5.31, 20.177], [1.477, 3.691, 22.005], [6.549, 2.812, 15.681], [8.236, 1.958, 20.211], [9.254, 7.19, 21.799], [6.726, 0.19, 22.001], [8.091, 5.608, 20.166], [6.821, 0.12, 18.687], [8.62, 0.008, 19.628], [0.002, 3.691, 23.394], [6.154, 1.754, 13.959], [2.59, 5.443, 22.289], [1.146, 5.444, 23.812], [9.258, 0.195, 21.804], [7.85, 8.682, 20.171], [4.004, 7.189, 21.805], [6.399, 1.938, 23.815], [4.804, 0.398, 19.748], [10.071, 0.602, 18.441], [1.571, 7.76, 15.353], [10.037, 7.005, 19.887], [5.37, 2.195, 20.116], [4.632, 0.826, 17.672], [3.729, 9.211, 16.117], [1.827, 1.678, 13.028], [0.002, 7.191, 23.386], [10.378, 9.045, 19.998], [1.473, 7.192, 21.994], [3.957, 8.939, 23.761], [7.84, 8.94, 22.281], [8.744, 3.787, 19.516], [6.354, 0.034, 15.055], [6.724, 7.19, 21.993], [1.148, 8.938, 23.811], [3.043, 2.05, 17.557], [9.206, 8.942, 23.756], [3.955, 5.444, 23.766], [9.202, 7.043, 18.101], [2.093, 0.768, 10.586], [6.734, 4.041, 18.508], [3.73, 7.868, 12.448], [2.686, 2.785, 14.059], [4.202, 7.42, 16.039], [7.501, 5.436, 16.228], [9.529, 6.849, 15.146], [8.945, 3.264, 17.47], [8.165, 5.004, 11.383], [6.972, 7.176, 18.703], [3.722, 3.838, 18.221], [7.345, 3.758, 16.85], [1.894, 6.86, 12.796], [10.472, 4.798, 19.665], [1.247, 2.795, 18.197], [3.41, 6.72, 17.45], [5.824, 7.724, 16.708], [1.919, 9.441, 16.098], [4.259, 7.051, 14.378], [0.349, 8.345, 13.653], [2.697, 8.953, 20.165], [0.018, 1.666, 16.513]]}, "structure_after_r2SCAN": {"cell_angstrom": [10.5, 10.5, 29.0], "elements": "O O Si O O O O Si Si O O Si O O O Si O O Si Si Si O O Si O O O Si O O Si Si O O O O O Si Si O O O Si Si O O Si O O Si O O O O O O O O O Si O Si Si O O O O Si Si O O Si Hf O O O Hf Hf O O O Hf O Hf O Hf Hf O O Hf Hf O O O O Hf O O O O Hf Hf O Hf Hf O O O O O O O O O Hf Hf Hf Hf O O O O O Hf O O Hf O O O O Hf O O O Hf Hf O O O Hf O O O O O Ho Ge Ge O O O O Ho O Ge O O O O O Ge O Ho O Ho", "tags": "1000101110101100011011011111001100111011010100010001010111100101000010001122121211112122222221222112121221121122111212221221111111121222112212211111111111111111111111", "positions_angstrom": [[1.722, 9.372, 12.328], [0.514, 7.755, 7.98], [7.578, 5.099, 6.018], [5.448, 2.96, 7.373], [10.106, 0.406, 11.703], [6.96, 9.418, 5.801], [1.032, 8.414, 17.287], [9.138, 4.348, 12.403], [3.208, 0.189, 9.521], [1.35, 4.02, 5.434], [8.197, 9.009, 13.638], [0.034, 3.964, 6.418], [10.394, 5.342, 12.484], [5.979, 8.501, 12.038], [3.249, 5.728, 5.664], [6.077, 6.374, 8.272], [7.47, 6.648, 5.445], [8.41, 7.444, 11.591], [1.274, 0.384, 11.931], [3.808, 7.034, 6.428], [8.927, 1.572, 11.765], [9.76, 2.929, 12.024], [5.039, 7.69, 5.6], [1.523, 5.18, 12.511], [4.031, 6.416, 10.828], [7.267, 9.88, 10.267], [8.071, 1.745, 10.361], [7.344, 7.905, 12.752], [6.71, 7.757, 7.705], [0.316, 5.029, 7.61], [7.891, 0.564, 9.272], [5.831, 9.883, 11.066], [4.504, 6.445, 7.802], [2.979, 3.756, 7.505], [1.966, 4.29, 13.782], [4.439, 9.749, 10.166], [8.366, 4.42, 13.826], [4.164, 3.02, 8.33], [8.273, 6.255, 10.414], [7.664, 8.991, 16.391], [4.05, 3.232, 5.182], [9.674, 6.297, 9.57], [5.555, 2.891, 5.766], [8.005, 5.773, 14.683], [9.461, 0.794, 8.612], [3.743, 1.508, 8.738], [9.966, 0.881, 7.083], [8.663, 0.684, 15.25], [0.534, 10.145, 6.77], [2.902, 4.169, 5.914], [2.411, 9.718, 8.51], [6.778, 6.392, 9.758], [6.595, 4.036, 5.254], [7.802, 1.532, 12.897], [0.008, 2.388, 6.806], [5.492, 0.547, 12.07], [7.01, 6.667, 13.726], [2.216, 4.447, 11.241], [2.015, 5.987, 9.24], [0.559, 6.25, 8.621], [9.084, 4.483, 5.853], [7.825, 9.873, 15.057], [1.488, 8.949, 7.424], [4.211, 4.09, 9.57], [8.576, 0.774, 6.273], [6.12, 1.372, 5.591], [6.996, 5.216, 7.554], [7.029, 0.372, 6.527], [3.174, 5.246, 10.177], [2.605, 8.134, 6.538], [6.599, 0.377, 8.152], [6.583, 7.89, 6.081], [1.123, 9.778, 18.801], [1.125, 6.422, 18.65], [6.162, 5.026, 23.459], [1.243, -0.222, 21.653], [4.699, 3.758, 19.466], [2.354, 8.525, 21.935], [1.712, 0.103, 16.922], [9.02, 3.277, 21.455], [4.259, 2.45, 13.605], [0.209, 6.64, 16.533], [0.758, 4.81, 16.5], [1.476, 4.345, 18.264], [3.719, 1.528, 23.424], [5.647, 9.404, 16.816], [-0.233, -0.225, 23.04], [3.773, -0.221, 21.459], [8.968, 1.528, 23.415], [2.357, 1.528, 21.944], [7.604, 5.026, 21.931], [8.966, 5.031, 23.411], [6.163, 8.521, 23.46], [2.626, 0.755, 19.332], [0.91, 1.526, 23.467], [5.018, -0.227, 23.044], [3.77, 3.275, 21.46], [0.507, 9.874, 14.768], [2.157, 2.18, 15.513], [6.489, 3.274, 21.652], [3.398, 6.887, 19.078], [5.017, 6.773, 23.038], [4.845, 8.411, 18.632], [5.018, 3.274, 23.045], [7.605, 1.525, 21.937], [5.134, 5.739, 19.225], [2.796, 4.938, 19.845], [1.24, 3.276, 21.654], [6.336, 2.624, 15.448], [8.046, 1.546, 19.87], [9.017, 6.775, 21.448], [6.49, -0.225, 21.65], [7.873, 5.224, 19.82], [6.577, -0.248, 18.443], [8.426, -0.394, 19.27], [-0.235, 3.276, 23.043], [6.023, 1.538, 13.774], [2.354, 5.028, 21.938], [0.909, 5.029, 23.461], [9.021, -0.22, 21.452], [7.662, 8.251, 19.808], [3.768, 6.774, 21.454], [6.162, 1.522, 23.464], [4.629, 0.009, 19.468], [9.885, 0.248, 18.116], [1.387, 7.474, 15.023], [9.825, 6.638, 19.557], [5.153, 1.819, 19.791], [4.409, 0.423, 17.406], [3.543, 8.894, 15.749], [1.573, 1.566, 12.975], [-0.235, 6.776, 23.035], [10.184, 8.679, 19.66], [1.236, 6.776, 21.643], [3.72, 8.524, 23.41], [7.604, 8.525, 21.93], [8.567, 3.402, 19.228], [6.184, -0.208, 14.848], [6.488, 6.775, 21.642], [0.911, 8.523, 23.46], [2.88, 1.699, 17.345], [8.969, 8.527, 23.405], [3.718, 5.029, 23.415], [9.036, 6.704, 17.768], [2.132, 0.724, 10.588], [6.553, 3.651, 18.242], [3.598, 7.821, 12.316], [2.583, 2.653, 13.897], [4.011, 7.094, 15.714], [7.327, 5.213, 16.061], [9.342, 6.66, 14.926], [8.806, 2.976, 17.178], [8.173, 4.856, 11.216], [6.79, 6.78, 18.346], [3.535, 3.508, 17.908], [7.208, 3.498, 16.602], [1.772, 6.769, 12.484], [10.274, 4.454, 19.373], [1.051, 2.428, 17.967], [3.2, 6.383, 17.098], [5.632, 7.39, 16.381], [1.733, 9.143, 15.794], [4.107, 6.734, 14.059], [0.161, 8.12, 13.372], [2.489, 8.567, 19.83], [-0.11, 1.377, 16.259]]}, "notes_on_the_results": {"known_limit": "Where our DFT code holds a lanthanide's 4f shell in the core, it uses pslibrary's PAW files with an added f projector. That projector was set by agreement with VASP, so a repeat in VASP isn't wholly independent. "}, "run_times": ["melt and quench of 2 cells with the learned potential PET-MAD, 64 runs (166 atoms): 2,345 to 5,804 s each on 4 vCPUs (AMD EPYC, Intel Xeon).", "r²SCAN relaxation in our DFT code, 127 runs (166 atoms): 104 to 1,293 s each on 16 vCPUs (AMD EPYC, Intel Xeon).", "HSE06 single point in our DFT code, 4 runs (166 atoms): 643 to 992 s each on 16 vCPUs (AMD EPYC)."]}